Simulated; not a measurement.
{"property": "core-level binding energies and their shifts (XPS)", "surface": "bare monoclinic HfO₂(-111)", "species": "N2O (nitrous oxide), adsorbed whole. Its O is bonded to 1 Hf of the surface.", "structure_from": "r²SCAN+rVV10 in our DFT code relaxed it, after a search with a learned potential. It's the lowest structure found in which the adsorbate stays whole, and its reactions, which may lead lower, weren't searched for. In that functional it lies at -0.57 eV from the clean slab and the free adsorbate.", "series": ["Core levels after adsorption of oxidants on bare monoclinic HfO₂(-111), changing the oxidant", "Core levels after adsorption of N2O on bare oxides, changing the oxide", "Core levels after adsorption of N2O on monoclinic HfO₂(-111), changing how the surface is ended"], "slab": "The slab was cut from the bulk crystal, with 3 trilayers, of which the lowest is held. Its back is bare and relaxed. Here its cell has 73 O, 36 Hf and 2 N in all, on 1.31 nm², which makes 0.76 of the added species per nm².", "definition": "A binding energy is the energy that takes one electron out of that atom's core shell, with the other electrons relaxed and the nuclei held, as in the main line of an X-ray photoelectron spectrum (XPS). It counts from the clean face's vacuum level, with the substrate's own lines held where they are on the clean face, as spectra are aligned in practice. A measured spectrum counts from the sample's Fermi level, and so lies several eV lower, so it's the distances between the lines here, the substrate's included, that compare with one. A shift is this line less the other, so that a positive one is a higher binding energy. Its initial-state part is the change in the depth of the shell's Kohn–Sham level without a hole, and its final-state part is the rest, which is negative where the hole is better screened. Satellites, multiplets and vibrations are left out.", "method": "Plane-wave PAW DFT in VASP 6.6.1, in r²SCAN, HSE06 and PBEsol, all on that one structure, with a cutoff of 450 eV, real-space projectors, Gaussian smearing of 0.05 eV, the Γ point, and the Coulomb kernel cut off across the vacuum. The PAW files are O, Hf_sv_GW and N_GW. Each energy is the difference of two self-consistent total energies, with and without the hole (ΔSCF). The hole is spherical and has no spin, and the rest of the core is frozen. The runs have no spin. The electron leaves the slab. Our own classical correction turns the thin slab, with a hole in every cell, into a thick solid with one hole. It treats the hole as a charge in a layered dielectric (after Komsa and Pasquarello, Phys. Rev. Lett. 110, 095505, 2013), whose permittivity is the slab's own answer to a field in r²SCAN. With a hole the bands' fillings are held, with few or no empty bands, so VASP's warnings of too few bands and of their order are expected. The energy is minimised until a step gains under 3 meV, or for at most 16 steps (twice, if those still gain over 30), in PBEsol from the ground state's orbitals, and then in each other functional from the last one's. That aims at the state which grows out of the ground state, though where the hole pulls an empty level down, electrons can drift into it. Charges are Bader's, from critic2, and count the hole's own. They're only a rough guide to a shift, since a hole makes its atom's basin swell, and the border between two atoms of one element moves easily. So a species' gain of Bader electrons overstates what the hole draws from the slab, most of all where its atom is bonded to the surface. A bond here is a distance within about 0.4 Å of the sum of two covalent radii.", "scale": "The calculation gives only differences, so each functional is made to match one measured line of each element, which no shift depends on: O 1s at 539.9 eV in H2O gas (as given by Ozaki et al., 2016); N 1s at 405.52 eV in NH3 gas (as given by Jana and Herbert, 2023); Hf 4f7/2 at 14.2 eV from the Fermi level in hafnium (as given by the X-Ray Data Booklet), with HSE06 made to match r²SCAN on HfCl4 gas instead. ", "known_errors": "Our lab check was on OH, water and small molecules on oxides, half of them on TiO₂. r²SCAN missed 14 measured shifts between two lines of one element in one sample by 0.30 eV on average, or 11% of their mean size (HSE06 by 0.31 eV and PBEsol by 0.29 eV), and by 1.1 at most, and had the right sign in 14 of the 14 of 0.2 eV or more. It missed 4 distances between lines of unlike elements by 0.34 eV on average, or 0.16% (HSE06 by 0.26 eV and PBEsol by 0.53 eV), and by 0.5 at most. That met our own marks. It had no case like this one, with such a species on this sort of substrate, so these values' errors may be larger. A transition metal's own line in a compound is less sure: r²SCAN missed 6 measured shifts of Ti, Cr, Fe and Co between gases by 0.45 eV on average, or 18% (HSE06 by 0.30 eV). The scale of Hf is set in a metallic crystal, and carries over to other materials less well. On such scales r²SCAN's binding energies of gases were off from measurements by -0.1 to +0.1 eV for Sn, -1.2 to -0.3 eV for Ti, -1.1 to -0.3 eV for Cr, +0.3 to +0.4 eV for Fe and +0.2 to +0.9 eV for Co (at most 0.3%), and no other element was tested. A distance between such a line and another element's has that error too, and shifts between like compounds should be surer. On the molecules by which we chose the PAW files, r²SCAN's shifts differed on average from those of all-electron PySCF, whose whole core relaxes, by 0.03 eV for O (2%; 8 molecules; 0.05 eV in the final-state part alone), 0.04 eV for N (1%; 8 molecules; 0.02 eV in the final-state part alone) and 0.04 eV for Hf (2%; 3 molecules; 0.25 eV in the final-state part alone). In tests on a few insulators and semiconductors, a line moved by 0.03 eV on average and 0.16 at most with the holes twice as far apart, at the same coverage (21 holes, in PBEsol); by 0.03 eV on average and 0.10 at most with a thicker slab (9 holes, in PBEsol); by 0.01 eV on average and 0.08 at most with a finer k-mesh (15 holes, in PBEsol); by 0.03 eV on average and 0.13 at most with a cutoff of 600 eV and exact projectors (9 holes, in r²SCAN). Between our thin slabs of one compound, the distance of the substrate's own lines from each other varies by up to about 0.4 eV (0.7 in SrTiO₃). No shift of a surface species from a free molecule was checked against measurements, and such a one also has the error of the face's vacuum level. The lines are for this coverage, and include the field of the species in the other cells. In three PBEsol tests outside metals, a quarter of the coverage moved a line by 0.14 to 0.37 eV, or 14 to 27% of the species' change to the vacuum level. A line also depends on its structure: bonds 0.02 Å shorter moved one molecule's Hf 4f by 0.22 eV.", "substrate": {"about": "Its own lines are of a hole on one atom near the clean slab's middle, which is only 4 Å under its outermost atoms, moved by their initial-state shifts to the mean of that element's atoms there.", "binding_energy_eV": {"Hf 4f7/2": {"r²SCAN": 21.57, "HSE06": 21.54, "PBEsol": 21.24}, "O 1s": {"r²SCAN": 535.48, "HSE06": 535.48, "PBEsol": 535.65}}, "standard_deviation_of_those_atoms'_levels_in_r²SCAN_eV": {"Hf": 0.1, "O": 0.33}, "electronic_permittivity_in_the_slab's_middle_in_r²SCAN": 4.5, "change_of_the_vacuum_level_from_the_clean_face's_in_r²SCAN_eV": -0.24}, "lines": [{"line": "O 1s", "atom": "O1", "which_is": "O in N2O, bonded to N, and to Hf of the surface", "atoms_like_it_with_itself": 1, "bond_lengths_ang": {"N": [1.19], "surface Hf": [2.49]}, "height_over_the_clean_face's_outermost_heavy_atom_ang": 1.3, "doubt": "Its energy was slow to settle, probably as electrons drifted into a level that the hole pulls down. So every functional's value may include some or all of that transfer, and a measured line may be split, or lie higher. ", "binding_energy_eV": {"r²SCAN": 541.15, "HSE06": 541.11, "PBEsol": 541.05}, "shifts": [{"from": "the substrate's own line", "eV": {"r²SCAN": 5.67, "HSE06": 5.62, "PBEsol": 5.39}, "initial-state_part_in_r²SCAN_eV": 3.8, "final-state_part_in_r²SCAN_eV": 1.87}, {"from": "free N2O's O bonded to N", "eV": {"r²SCAN": -0.65, "HSE06": -0.57, "PBEsol": -0.77}, "initial-state_part_in_r²SCAN_eV": 1.0, "final-state_part_in_r²SCAN_eV": -1.65}], "in_r²SCAN": {"bader_charge_without_and_with_the_hole_e": [-0.42, -0.27], "species'_gain_of_bader_electrons_with_the_hole": 0.18, "correction_for_the_hole's_images_already_included_eV": 2.63}}, {"line": "N 1s", "atom": "N2", "which_is": "N in N2O, bonded to N and O", "atoms_like_it_with_itself": 1, "bond_lengths_ang": {"N": [1.12], "O": [1.19]}, "height_over_the_clean_face's_outermost_heavy_atom_ang": 1.9, "rerun": "So r²SCAN and HSE06 were run again from r²SCAN's own ground state, which stops sooner, with less of that transfer, and those are the values here. Where a transfer is real, the first value may be the better one. PBEsol's correction for the images takes the new dipole too. At first r²SCAN gave 410.87 eV.", "doubt": "Its energy was slow to settle, probably as electrons drifted into a level that the hole pulls down. So every functional's value may include some or all of that transfer, and a measured line may be split, or lie higher. ", "binding_energy_eV": {"r²SCAN": 411.08, "HSE06": 411.64, "PBEsol": 410.7}, "shifts": [{"from": "free N2O's N bonded to N and O", "eV": {"r²SCAN": -1.52, "HSE06": -1.22, "PBEsol": -1.69}, "initial-state_part_in_r²SCAN_eV": 0.8, "final-state_part_in_r²SCAN_eV": -2.32}], "in_r²SCAN": {"bader_charge_without_and_with_the_hole_e": [-0.06, -0.38], "species'_gain_of_bader_electrons_with_the_hole": 0.49, "correction_for_the_hole's_images_already_included_eV": 2.45}}, {"line": "N 1s", "atom": "N3", "which_is": "N in N2O, bonded to N", "atoms_like_it_with_itself": 1, "bond_lengths_ang": {"N": [1.12]}, "height_over_the_clean_face's_outermost_heavy_atom_ang": 2.5, "doubt": "Its energy was slow to settle, probably as electrons drifted into a level that the hole pulls down. So every functional's value may include some or all of that transfer, and a measured line may be split, or lie higher. ", "binding_energy_eV": {"r²SCAN": 407.43, "HSE06": 407.91, "PBEsol": 407.33}, "shifts": [{"from": "free N2O's N bonded to N", "eV": {"r²SCAN": -1.09, "HSE06": -0.81, "PBEsol": -1.14}, "initial-state_part_in_r²SCAN_eV": 0.99, "final-state_part_in_r²SCAN_eV": -2.08}], "in_r²SCAN": {"bader_charge_without_and_with_the_hole_e": [0.49, -0.22], "species'_gain_of_bader_electrons_with_the_hole": 0.36, "correction_for_the_hole's_images_already_included_eV": 2.52}}, {"line": "Hf 4f7/2", "atom": "Hf4", "which_is": "surface Hf bonded to 6 O, and to O of the species", "atoms_like_it_with_itself": 1, "bond_lengths_ang": {"O": [2.03, 2.08, 2.1, 2.15, 2.23, 2.26], "species O": [2.49]}, "height_over_the_clean_face's_outermost_heavy_atom_ang": -1.1, "binding_energy_eV": {"r²SCAN": 21.88, "HSE06": 21.87, "PBEsol": 21.54}, "shifts": [{"from": "the substrate's own line", "eV": {"r²SCAN": 0.31, "HSE06": 0.33, "PBEsol": 0.3}, "initial-state_part_in_r²SCAN_eV": 0.23, "final-state_part_in_r²SCAN_eV": 0.08}], "in_r²SCAN": {"bader_charge_without_and_with_the_hole_e": [2.64, 2.78], "correction_for_the_hole's_images_already_included_eV": 2.18}}], "agreement_of_the_functionals": {"shifts_whose_sign_they_agree_on": 5, "shifts_whose_sign_they_disagree_on": 0, "their_mean_span": "0.26 eV, or 14% of the shifts' mean size"}, "clean_face's_top_atoms'_binding_energies_in_r²SCAN_eV": ["O bonded to 2 Hf, 0.0 Å deep: 534.35", "Hf bonded to 6 O, 1.4 Å deep: 21.67", "O bonded to 3 Hf, 0.5 Å deep: 535.17", "Hf bonded to 7 O, 1.4 Å deep: 21.33", "O bonded to 4 Hf, 2.2 Å deep: 535.37", "O bonded to 3 Hf, 1.0 Å deep: 535.04", "O bonded to 3 Hf, 2.5 Å deep: 535.28"], "structure": {"about": "In Å, with z along the outward normal. The atoms with lines are numbered, and the rest of the species and the slab's nearest atoms follow.", "cell_ang": [[11.87, 0.0, 0.0], [-4.945, 11.033, 0.0], [0.0, 0.0, 22.0]], "atoms": ["O1 0.00 0.00 0.00", "N2 -0.10 1.03 0.60", "N3 -0.20 1.97 1.19", "Hf4 -0.54 -0.20 -2.42", "O -0.49 -0.55 -4.42", "O -1.74 -1.76 -1.76", "O 1.48 0.37 -2.52", "O 0.70 -1.95 -2.24", "O -2.56 0.26 -3.23", "O -1.15 1.89 -1.84", "O 1.57 2.82 -1.31", "Hf -3.59 -1.64 -2.73", "Hf 2.61 -1.42 -2.76", "Hf -2.22 0.33 -5.32", "Hf -0.58 -3.63 -2.21", "Hf -3.00 2.27 -2.75"]}, "run_times": ["the ground state of a slab in VASP, in PBEsol and then r²SCAN and then HSE06, with its answer to a field (111 atoms): 2,649 s on 16 vCPUs (Intel Xeon).", "a core hole of a slab in VASP, in PBEsol and then r²SCAN and then HSE06, 4 runs (111 atoms): 2,177 to 2,549 s each on 16 vCPUs (AMD EPYC, Intel Xeon).", "a core hole of a slab in VASP, in r²SCAN and then HSE06 (111 atoms): 3,165 s on 16 vCPUs (AMD EPYC)."]}